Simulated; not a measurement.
{"formula": "HfSnSe4", "space_group": "P2/m", "property": "electric field gradients and quadrupole couplings", "method": {"name": "r²SCAN+rVV10", "program": "dft", "known_error": "In our tests on 74 crystals, 83 quadrupole couplings of various elements lay typically 10% from the measured ones, and within 25% four times in five, though small ones can be far off."}, "notes": ["The gradients are for atoms at rest. Vzz is the tensor's principal value of largest size. A coupling is the size of eQVzz/h, for the isotope's tabulated quadrupole moment Q (Stone, IAEA, INDC(NDS)-0833, 2021). A site's number counts its element's sites in the structure's order.", "Spin–orbit coupling is left out, which can move the gradients at and beside Hf and Sn. In our tests it moved some heavy elements' by next to nothing, and Bi's in Bi₂Se₃ by over half."], "caution": "Some of these results are doubtful; see the notes after them.", "values": {"sites": {"Hf": {"Vzz_1e21_V_per_m2": 6.2, "asymmetry": 0.83, "Vzz_axis": "towards a neighbouring Se", "isotope": "177Hf", "quadrupole_coupling_size_MHz": 505, "highest_NQR_line_MHz": 100}, "Sn": {"Vzz_1e21_V_per_m2": 6.69, "asymmetry": 0.13}, "Se1": {"Vzz_1e21_V_per_m2": -20.0, "asymmetry": 0.37}, "Se2": {"Vzz_1e21_V_per_m2": 14.0, "asymmetry": 0.04}}}, "structure": {"cell": {"a": 6.652, "b": 3.78, "c": 6.201, "beta": 91.49}, "sites": [["Hf", "1a", 0, 0, 0], ["Sn", "1e", 0.5, 0.5, 0], ["Se", "2m", 0.3273, 0, 0.7484], ["Se", "2n", 0.1634, 0.5, 0.2532]], "relaxed_in": "r²SCAN+rVV10", "starting_structure": "a calculated one from the Alexandria database"}, "ground_state": {"method": "r²SCAN+rVV10", "program": "dft", "energy_above_hull_meV_per_atom": 56, "magnetic_order": "none"}, "notes_on_the_results": {"notes": ["At Sn, Se1 and Se2, a coarser mesh of k-points may change the gradient by up to a quarter, or by 0.04 × 10²¹ V/m² where it is small.", "Where the asymmetry is near 1, Vzz's sign and axis say little."]}, "run_times": {"this_property": ["r²SCAN+rVV10 single point with electric field gradients, 2 runs (6 atoms): 17 s (1,176 k-points) and 31 s (2,496 k-points) on 16 vCPUs (AMD EPYC)."]}}